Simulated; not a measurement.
{"material": "amorphous As₃₈Ge₂₆Se₃₆", "nominal_atomic_percent": {"As": 38.0, "Ge": 26.0, "Se": 36.0}, "how_its_cells_were_made": "A learned potential (a NEP) cooled 6 melts of about 100 atoms (starting temperature 1200 K) at 0.7 K/ps, under 0.3 GPa, and another, PET-MAD, annealed them. VASP, in r²SCAN+rVV10 without spin, then relaxed each glass's atoms and volume at 0 K. The melts were cooled under a load, which was chosen to bring six trial glasses near their measured densities. So fast a quench leaves more disorder than a real glass has, and the composition may really crystallise or unmix.", "cell": "Number 6 of 6. One cell's values scatter about the glass's.", "atoms_in_the_cell": {"As": 38, "Ge": 26, "Se": 36}, "structure": {"method": "A learned potential's quench, last relaxed in r²SCAN+rVV10 by our DFT code.", "cubic_cell_side_angstrom": 14.076, "positions_angstrom": {"As": [[5.15, 12.03, 12.16], [1.2, 13.41, 10.34], [1.15, 12.09, 4.73], [12.78, 2.04, 11.7], [12.97, 6.84, 2.45], [9.81, 2.23, 13.3], [4.97, 6.41, 5.91], [8.08, 5.78, 1.08], [4.16, 8.69, 5.81], [9.23, 1.93, 10.92], [13.56, 12.6, 11.94], [13.15, 0.38, 13.48], [2.91, 8.04, 7.81], [5.39, 9.08, 9.76], [7.75, 4.56, 4.58], [11.5, 12.41, 10.55], [7.46, 2.22, 0.11], [0.7, 1.77, 10.32], [1.46, 5.86, 4.96], [8.67, 2.84, 6.17], [6.11, 9.26, 7.26], [9.97, 12.17, 12.39], [9.32, 9.54, 6.81], [7.68, 0.08, 11.22], [1.65, 1.67, 6.2], [6.06, 3.52, 11.17], [13.87, 12.3, 8.63], [9.72, 9.77, 9.2], [2.45, 5.05, 0.91], [2.15, 2.07, 12.31], [2.87, 5.69, 7.05], [0.06, 0.21, 4.95], [10.99, 8.24, 1.93], [3.79, 1.18, 5.18], [6.9, 10.84, 10.83], [5.98, 1.44, 12.42], [11.91, 9.95, 3.49], [9.52, 4.72, 2.86]], "Ge": [[9.07, 7.1, 2.94], [13.76, 7.06, 0.1], [6.0, 2.32, 9.03], [7.38, 9.38, 12.75], [10.68, 14.04, 13.73], [10.54, 13.24, 1.98], [11.3, 0.79, 10.23], [3.57, 1.62, 2.58], [9.73, 13.68, 4.94], [13.38, 5.55, 6.1], [6.27, 12.42, 0.28], [5.56, 8.62, 1.87], [1.46, 4.4, 12.8], [5.86, 5.13, 1.93], [0.98, 3.42, 4.61], [3.62, 3.39, 10.82], [3.98, 10.03, 13.02], [10.89, 10.2, 13.96], [12.87, 13.88, 7.05], [0.64, 10.71, 13.41], [4.41, 12.18, 1.89], [1.38, 11.32, 7.07], [7.81, 7.36, 6.66], [11.76, 6.87, 8.39], [3.45, 12.88, 5.25], [8.91, 7.66, 10.16]], "Se": [[10.98, 12.47, 6.56], [12.39, 11.63, 1.68], [7.31, 0.22, 1.41], [7.67, 8.39, 4.29], [10.1, 5.7, 9.61], [6.81, 3.8, 7.36], [4.61, 4.48, 14.06], [5.38, 8.05, 13.16], [6.08, 3.27, 3.4], [1.24, 2.54, 2.42], [3.37, 10.07, 1.32], [6.65, 7.02, 9.9], [5.28, 11.87, 4.06], [9.08, 11.96, 3.39], [7.7, 0.75, 5.45], [2.54, 5.5, 10.95], [4.34, 6.72, 2.8], [2.58, 13.57, 1.67], [6.89, 0.13, 8.96], [14.05, 8.84, 3.23], [9.26, 7.97, 12.56], [2.14, 9.84, 11.59], [12.93, 9.0, 12.89], [11.93, 1.73, 8.11], [12.69, 3.53, 5.06], [0.76, 9.01, 7.3], [7.84, 10.62, 0.66], [13.71, 5.55, 8.49], [3.64, 2.31, 8.68], [7.56, 11.18, 6.84], [11.01, 0.96, 3.46], [2.01, 7.37, 0.2], [11.39, 6.9, 6.03], [3.65, 11.96, 7.49], [12.01, 9.08, 9.24], [13.23, 5.07, 12.94]]}}, "density": {"method": "The volume that VASP's r²SCAN+rVV10 gave after the learned potential's quench.", "known_error": "It was about 4% under the measured density in 32 chalcogenide glasses and films.", "g_per_cm3": 4.51}, "thermal_conductivity": {"method": "Calculated by the harmonic theory of Allen and Feldman, in r²SCAN+rVV10 without spin, by our plane-wave PAW DFT code. That relaxed the cell's atoms again at its volume, to 0.003 eV/Å, and found its force constants by perturbation theory, at 300 eV and Γ. They were interpolated to 4×4×4 wavevectors. The long-ranged forces of the Born charges are left out in this cell, and the levels there are smeared by 0.05 eV. A mode's diffusivity sums its couplings to the others by the heat flux, and we gave that sum's delta function a Gaussian's standard deviation of 0.45 meV, which is four spacings of the lower half of the modes. The modes have Bose–Einstein statistics, and the structure is frozen at every temperature. Anharmonicity, the long free paths of sound waves, any electrons' heat and a film's interfaces are left out.", "known_error": "It usually reads low, and it failed its check on changes. For about 35 chalcogenide glasses and films at room temperature, it gave a median of about 0.75 of the measured value, and 0.6 to 1.15 for eight in ten. Most bulk selenides read about 0.7, as did Ge₂Sb₂Te₅, the best-measured film, while one laboratory's films and two Te-rich glasses mostly read high. It followed the changes among bulk Ge–Ga–Se glasses, but among like tellurides it did worse than assuming none. Other temperatures are unchecked, and many such glasses soften or crystallise below 600 K.", "at_300_k_w_per_m_k": 0.156, "along_x_y_and_z_at_300_k_w_per_m_k": [0.173, 0.14, 0.155], "by_temperature_w_per_m_k": {"100 K": 0.139, "150 K": 0.149, "200 K": 0.153, "250 K": 0.155, "300 K": 0.156, "400 K": 0.157, "500 K": 0.158, "600 K": 0.158}, "notes_on_the_results": {"cautions": ["Its response to a field was very uneven, or off by over 10% by the program's estimate, so it was run again without the field."]}}, "run_times": ["r²SCAN+rVV10 relaxation, perturbation theory with a field and Allen–Feldman sums in our DFT code (100 atoms): 1,118 s on 16 vCPUs (AMD EPYC).", "r²SCAN+rVV10 relaxation, perturbation theory and Allen–Feldman sums in our DFT code (100 atoms): 783 s on 16 vCPUs (AMD EPYC)."]}